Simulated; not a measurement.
{"formula": "La3Ag2In7", "space_group": "R-3m", "property": "plasma frequency and Fermi velocity", "method": {"name": "r²SCAN", "program": "The DFT code and BoltzTraP2 26.3.1", "known_error": "In our tests on 28 metals, its plasma frequencies missed the measured ones by 13% in the median and were mostly too high, most of all in the magnets Fe and FeSn, at 1.7 and 2.6 times the measured."}, "notes": ["BoltzTraP2 interpolated the bands from 98 irreducible k-points. The sums over the Fermi surface are at 300 K, without spin–orbit coupling. The plasma frequency is Drude's, unscreened. All electrons are taken to have one mean free path λ, which isn't calculated. Correlations that make electrons heavier are left out."], "structure": {"cell": {"a": 6.106, "c": 28.403}, "sites": [["La", "3a", 0, 0, 0], ["La", "6c", 0, 0, 0.1414], ["Ag", "6c", 0, 0, 0.3363], ["In", "3b", 0, 0, 0.5], ["In", "18h", 0.1621, 0.8379, 0.2531]], "relaxed_in": "r²SCAN", "starting_structure": "a calculated one from the Alexandria database"}, "values": {"plasma_frequency_eV": 3.25, "rms_fermi_velocity_1e5_m_per_s": 5.03, "resistivity_times_mean_free_path_1e-16_ohm_m2": 25.8, "lowest_plasma_frequency_eV": 2.92, "highest_plasma_frequency_eV": 3.4, "resistivity_times_mean_free_path_along_best_axis_1e-16_ohm_m2": 23.4, "resistivity_times_mean_free_path_along_worst_axis_1e-16_ohm_m2": 32.5}, "ground_state": {"method": "r²SCAN", "program": "dft", "energy_above_hull_meV_per_atom": 32, "magnetic_order": "none"}, "notes_on_the_results": {"notes": ["The plasma frequency is 3.40 eV in the ab plane and 2.92 along c, with a root mean square of 3.25. On their own k-mesh, these sums have 0.41 states per eV and atom at the Fermi level.", "The resistivity times λ is 23.4 × 10⁻¹⁶ Ω m² in the ab plane and 32.5 along c, with a harmonic mean of 25.8."]}, "run_times": {"this_property": ["r²SCAN single point with band energies, 3 runs (12 atoms, 196 k-points): from 10 s (bands at 35 k-points) to 59 s (bands at 320 k-points) on 16 vCPUs (Intel Xeon), summing to 87 s.", "BoltzTraP2, band interpolation and Boltzmann transport, 2 runs (12 atoms, 7 bands): 4 s (35 irreducible k-points) and 4 s (98 irreducible k-points) on 4 vCPUs (Intel Xeon).", "Together these used 24 vCPU-minutes."]}}